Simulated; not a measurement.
{"formula": "LiSr3As2H", "space_group": "Pnma", "property": "orbital make-up of the electronic states", "method": {"name": "r²SCAN, with Löwdin's projections of the states", "program": "our DFT code", "known_error": "In our tests on 61 crystals, our DFT code and VASP agreed within 0.05 eV on a centre and 1 point on a share nine times in ten, but another choice of orbitals often changes a share by 10 to 60% of itself, and typically moves a centre by 0.1 eV, or by 0.3 for an early metal's d and 0.7 for a metal's p."}, "notes": ["Our DFT code projects the states on free atoms' orbitals, made orthogonal by Löwdin's method, and our own script averages over energy, so counts and shares are approximate.", "A shell's centre is the mean energy of the middle 80% of its filled states, over all its element's atoms, and its marks are the means around their 10% and 90% points. Its count includes its share of the bonds, so a formally empty shell has one too.", "Energies are from the valence-band top, and states are counted down to −12 eV, or −17 for As 4s and As 4p. A shell may have gaps between its marks, so its centre is a mean and needn't be a level. Weight in a distant band can pull a mark far out, and the centre too.", "The shares of the highest filled and the lowest empty state are means over any states that are degenerate with them. Those within 0.3 eV can differ, since a flatter band nearby can outweigh that state.", "The rest of the states lies in shells that aren't named, such as most elements' outer s, or in no orbital, as between the atoms. Most metals' empty p shells aren't projected on, so their neighbours' counts and shares take in part of that weight.", "The empty d shell of Sr is projected on for the shares, and not for the counts.", "The d shell of Sr is wide enough to take in part of the neighbours' states, so its weight in the filled states can be too high.", "The remaining notes are on the crystal's structure and ground state.", "The gap in r²SCAN is typically 20 to 30% too narrow, by our tests."], "values": {"filled_shells": {"As 4s": {"electrons_per_atom": 1.8, "centre_eV": -9.12, "lower_mark_eV": -9.3, "upper_mark_eV": -8.8}, "As 4p": {"electrons_per_atom": 5.0, "centre_eV": -1.01, "lower_mark_eV": -1.9, "upper_mark_eV": -0.4}, "H 1s": {"electrons_per_atom": 1.6, "centre_eV": -3.29, "lower_mark_eV": -3.8, "upper_mark_eV": -1.3}}, "shares_within_0.3_eV_of_the_valence_band_top_percent": {"As 4p": 77, "Sr 4d": 19, "H 1s": 1, "the rest": 3}, "shares_within_0.3_eV_of_the_conduction_band_bottom_percent": {"Sr 4d": 88, "As 4p": 3, "the rest": 8}, "shares_of_the_highest_filled_state_percent": {"As 4p": 82, "Sr 4d": 16, "the rest": 2}, "shares_of_the_lowest_empty_state_percent": {"Sr 4d": 88, "As 4p": 2, "the rest": 9}}, "structure": {"cell": {"a": 12.055, "b": 4.473, "c": 12.619}, "sites": [["Li", "4c", 0.1349, 0.25, 0.1431], ["Sr", "4c", 0.0624, 0.25, 0.3787], ["Sr", "4c", 0.2055, 0.25, 0.702], ["Sr", "4c", 0.3687, 0.25, 0.4399], ["As", "4c", 0.3127, 0.25, 0.0153], ["As", "4c", 0.4751, 0.25, 0.6759], ["H", "4c", 0.2385, 0.25, 0.2763]], "relaxed_in": "r²SCAN", "starting_structure": "a calculated one from the Materials Project"}, "ground_state": {"method": "r²SCAN", "program": "our DFT code", "energy_above_hull_meV_per_atom": 0, "magnetic_order": "none"}, "run_times": {"this_property": ["Our DFT code, r²SCAN single point with density of states, 2 runs (28 atoms, 54 k-points, 325-point k-mesh for the density of states): 57 s to 1.7 min each on 16 vCPUs (AMD EPYC).", "Of these, the runs added for the analysis of the shells (methods run: r²SCAN) used 27 vCPU-minutes.", "Of these, the runs added for the analysis of the band edges (methods run: r²SCAN) used 15 vCPU-minutes.", "A calculation may also rest on runs that weren't added for it."]}}